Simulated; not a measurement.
{"material": "amorphous Ta₆₄Y₃₁Ti₅ oxide", "family": "amorphous high-κ oxides", "design": {"base": "Ta", "second": "Y", "second_percent": 31, "third": "Ti", "third_percent": 5, "fourth": null, "fourth_percent": 0, "nitrogen": 0}, "nominal_atomic_percent": {"O": 68.4, "Ta": 20.22, "Ti": 1.58, "Y": 9.79}, "method": "One cell of this glass, which learned potentials quenched from the melt and DFT then relaxed. One cell's values scatter about the glass's. Springs kept the hot anions from pairing. So fast a quench leaves more disorder than a real glass has, and the composition may really crystallise or unmix. VASP then calculated the cells in r²SCAN+rVV10 at one k-point, without spin. A learned potential proposes how the ions follow a strain or a field, and directions in which it slides are pinned. That can leave one cell's modulus a fifth too high. The moduli are Voigt's averages, an upper bound. Neighbours are counted within 1.32 times the cation's usual distance to its three nearest anions, and their means are over the cations. The mean bond length averages each kind of bond's median. The formation energy is from the elements' crystals and molecules, with no correction. The electrons' responses are plain r²SCAN's. The spectrum is of independent electrons on a finer mesh, with the empty bands raised by HSE06's shift. Tauc's line is fitted where α is 30,000 to 200,000 per cm, and no gap is given where it ends well below the cells' lowest transitions. The index is at 633 nm, from ε∞ in a finite field, with that spectrum's dispersion.", "check_against_measurements": {"summary": "Against measurements on dense films and bulk glasses of oxides and oxynitrides, this method's mean error, and its root-mean-square error in a change, were: density 1% low and 5% (45 cases); Young's modulus 18% low and 21% (29 cases); index 1% high and 3% (34 cases); dielectric constant κ 3% low and 37% (76 cases); Tauc gap 13% low and 23% (31 cases, and 1 with no value). Over amorphous materials of all sorts, they were 1% high and 2% for 50 bond lengths, and 1% high and 13% for 53 coordination numbers. No formation energy or thermal conductivity was compared.", "properties": {"density": {"bar": "met", "least_change_taken_as_resolved": "12%"}, "Young's modulus": {"bar": "missed, with an error in a change of 21% (23% among films), against a bar of 11% and 64% for predicting no change", "least_change_taken_as_resolved": "26%"}, "refractive index": {"bar": "missed, with an error in a change of 4.1% among films, against a bar of 3.5% and 19% for predicting no change", "least_change_taken_as_resolved": "7%"}, "dielectric constant κ": {"bar": "missed, with an error in a change of 37% (45% among films), against a bar of 15% and 90% for predicting no change", "least_change_taken_as_resolved": "57%"}, "Tauc gap": {"bar": "missed, with an error in a change of 23%, against a bar of 9% and 39% for predicting no change", "least_change_taken_as_resolved": "26%"}, "mean bond length": {"bar": "missed, with an error in a change of 2.7% among films, against a bar of 2% and 22% for predicting no change", "least_change_taken_as_resolved": "4%"}, "mean coordination number": {"bar": "missed, with an error in a change of 13% (15% among films), against a bar of 10% and 69% for predicting no change", "least_change_taken_as_resolved": "17%"}}}, "atoms_in_the_cell": {"O": 69, "Ta": 20, "Ti": 2, "Y": 10}, "density_g_per_cm3": 7.105, "youngs_modulus_gpa": 106.608, "mean_coordination": 6.188, "mean_bond_length_angstrom": 2.097, "formation_energy_ev_per_atom": -3.31, "bulk_modulus_gpa": 93.936, "shear_modulus_gpa": 40.664, "failures": [], "structure_from_the_learned_potential": {"cubic_cell_side_angstrom": 11.074, "positions_angstrom": {"O": [[4.647, 10.237, 6.478], [5.533, 7.818, 1.692], [10.783, 4.721, 3.636], [0.231, 7.486, 10.61], [2.58, 4.065, 3.303], [4.727, 7.793, 7.722], [3.724, 5.27, 1.127], [0.877, 9.471, 1.101], [0.83, 10.21, 3.95], [7.698, 7.91, 9.881], [2.65, 2.996, 10.592], [3.228, 6.839, 3.842], [2.783, 1.28, 3.9], [1.093, 0.457, 10.92], [7.114, 8.813, 6.672], [10.19, 0.382, 1.761], [3.519, 0.376, 9.193], [1.138, 3.382, 8.589], [8.374, 0.043, 7.535], [5.309, 6.678, 9.72], [0.616, 2.537, 4.92], [5.792, 4.151, 8.61], [8.158, 7.432, 4.046], [2.381, 4.523, 5.8], [10.86, 4.568, 6.935], [3.136, 7.706, 0.253], [0.45, 10.947, 6.491], [2.792, 1.821, 6.871], [0.919, 2.564, 1.364], [9.243, 2.442, 3.512], [1.412, 6.564, 7.964], [10.35, 9.827, 9.499], [10.14, 6.561, 1.715], [9.617, 2.334, 6.55], [5.638, 8.807, 4.049], [6.084, 1.826, 10.037], [5.087, 0.099, 3.641], [8.292, 0.107, 11.001], [6.494, 2.579, 3.158], [8.35, 5.19, 2.687], [10.799, 1.253, 8.748], [4.38, 3.056, 4.816], [10.329, 7.029, 5.546], [7.491, 9.943, 2.728], [6.046, 0.482, 1.383], [7.145, 11.064, 5.165], [6.332, 10.155, 8.809], [4.643, 5.867, 6.001], [5.742, 1.599, 7.283], [3.382, 4.736, 8.256], [9.807, 6.902, 8.87], [8.714, 4.127, 8.423], [3.48, 10.131, 1.923], [0.259, 7.732, 3.566], [5.434, 5.062, 3.318], [6.192, 5.036, 0.619], [1.138, 5.104, 1.008], [8.783, 4.881, 5.175], [10.362, 3.111, 10.348], [7.946, 3.041, 1.093], [1.906, 9.201, 8.925], [3.912, 2.354, 1.726], [5.266, 9.719, 0.054], [6.917, 6.389, 7.667], [2.049, 8.794, 5.967], [9.433, 9.607, 4.971], [8.806, 5.374, 10.937], [10.605, 8.84, 7.284], [9.249, 8.78, 0.781]], "Ta": [[9.3, 7.133, 10.756], [10.267, 3.127, 8.167], [9.787, 6.423, 3.757], [6.488, 0.09, 10.57], [6.381, 11.044, 6.867], [7.631, 9.226, 4.468], [4.724, 1.85, 3.317], [0.25, 8.972, 5.169], [5.327, 9.787, 2.214], [3.839, 5.193, 4.312], [2.43, 2.583, 5.224], [10.156, 10.795, 7.776], [0.481, 7.984, 8.741], [4.718, 6.72, 0.457], [6.861, 4.293, 2.227], [10.343, 10.209, 0.37], [6.512, 8.199, 8.379], [5.005, 5.701, 7.937], [9.93, 3.371, 4.897], [2.492, 3.812, 1.312]], "Ti": [[0.928, 2.197, 10.417], [1.646, 4.83, 7.496]], "Y": [[4.204, 2.397, 8.735], [7.366, 3.806, 10.127], [10.147, 4.195, 1.388], [1.236, 7.28, 1.615], [2.973, 9.977, 10.74], [4.153, 8.219, 5.538], [1.387, 0.355, 2.365], [8.103, 1.019, 2.259], [2.614, 10.67, 7.306], [9.006, 6.016, 7.007]]}}, "structure_relaxed_by_dft": {"cubic_cell_side_angstrom": 11.008, "positions_angstrom": {"O": [[4.629, 10.2, 6.431], [5.534, 7.654, 1.732], [10.739, 4.695, 3.595], [0.26, 7.501, 10.543], [2.592, 3.989, 3.209], [4.657, 7.743, 7.662], [3.761, 5.071, 0.964], [0.909, 9.448, 1.119], [0.772, 10.192, 3.878], [7.681, 7.902, 9.808], [2.588, 2.901, 10.489], [3.152, 6.778, 3.783], [2.821, 1.059, 4.111], [1.107, 0.454, 10.84], [7.059, 8.821, 6.626], [10.117, 0.435, 1.733], [3.635, 0.34, 9.221], [1.014, 3.618, 8.706], [8.287, 0.112, 7.577], [5.338, 6.699, 9.636], [0.659, 2.471, 4.705], [5.791, 4.165, 8.603], [8.144, 7.389, 4.14], [2.369, 4.478, 5.738], [10.833, 4.46, 6.754], [3.147, 7.589, 0.271], [0.522, 10.914, 6.423], [2.67, 1.895, 7.002], [0.767, 2.579, 1.28], [9.092, 2.42, 3.558], [1.399, 6.579, 7.85], [10.315, 9.847, 9.409], [10.09, 6.55, 1.682], [9.644, 2.199, 6.51], [5.638, 8.677, 4.05], [6.042, 1.871, 10.041], [5.119, 0.023, 3.672], [8.184, 0.11, 10.945], [6.304, 2.566, 3.02], [8.31, 5.206, 2.687], [10.874, 1.286, 8.665], [4.318, 2.98, 4.737], [10.368, 6.993, 5.509], [7.433, 9.853, 2.728], [5.893, 0.477, 1.392], [7.136, 0.05, 5.138], [6.23, 10.123, 8.754], [4.64, 5.801, 5.931], [5.679, 1.662, 7.237], [3.369, 4.725, 8.196], [9.779, 6.881, 8.801], [8.639, 4.15, 8.252], [3.481, 9.93, 2.0], [0.257, 7.732, 3.512], [5.388, 5.063, 3.267], [6.211, 5.008, 0.576], [1.126, 5.082, 0.951], [8.755, 4.832, 5.146], [10.093, 3.014, 10.215], [7.948, 3.031, 1.123], [1.944, 9.167, 8.895], [3.463, 1.958, 1.744], [5.29, 9.548, 0.093], [6.884, 6.405, 7.572], [2.048, 8.774, 5.932], [9.383, 9.608, 5.021], [8.78, 5.352, 10.848], [10.523, 8.851, 7.223], [9.208, 8.762, 0.785]], "Ta": [[9.28, 7.118, 10.704], [10.198, 3.139, 8.109], [9.763, 6.391, 3.722], [6.388, 0.097, 10.525], [6.349, 0.035, 6.836], [7.59, 9.18, 4.518], [4.595, 1.693, 3.233], [0.268, 8.956, 5.126], [5.335, 9.618, 2.231], [3.796, 5.134, 4.272], [2.432, 2.513, 5.264], [10.111, 10.813, 7.664], [0.478, 8.0, 8.673], [4.745, 6.614, 0.433], [6.825, 4.285, 2.214], [10.322, 10.184, 0.369], [6.453, 8.183, 8.362], [5.003, 5.683, 7.861], [9.918, 3.329, 4.889], [2.429, 3.753, 1.258]], "Ti": [[0.83, 2.169, 10.345], [1.633, 4.845, 7.451]], "Y": [[4.197, 2.427, 8.774], [7.427, 3.732, 10.05], [10.049, 4.178, 1.369], [1.279, 7.258, 1.618], [2.988, 9.89, 10.735], [4.112, 8.17, 5.496], [1.422, 0.456, 2.374], [8.006, 1.008, 2.28], [2.651, 10.632, 7.314], [8.954, 6.035, 6.922]]}}, "run_times": ["melt and quench on the learned potential PET-MAD-S 1.6, 6 runs (98 to 102 atoms): 4,743 to 9,169 s each on 4 vCPUs (AMD EPYC, Intel Xeon).", "r²SCAN+rVV10 relaxation in VASP, 6 runs (98 to 102 atoms): 341 to 1,419 s each on 16 vCPUs (AMD EPYC, Intel Xeon).", "r²SCAN response to a field in VASP, 4 runs (98 to 102 atoms): 1,081 to 5,008 s each on 16 vCPUs (AMD EPYC, Intel Xeon).", "r²SCAN response to a field in VASP (again, by damped steps, as the Born charges had missed their sum rule), 2 runs (101 to 102 atoms): 3,210 to 3,548 s each on 16 vCPUs (AMD EPYC, Intel Xeon).", "r²SCAN+rVV10 force constants in VASP, 4 runs (98 to 102 atoms): 648 to 1,280 s each on 16 vCPUs (AMD EPYC, Intel Xeon).", "r²SCAN+rVV10 elastic constants in VASP, 6 runs (98 to 102 atoms): 966 to 1,428 s each on 16 vCPUs (AMD EPYC, Intel Xeon).", "HSE06 levels in VASP, 4 runs (98 to 102 atoms): 157 to 485 s each on 16 vCPUs (AMD EPYC, Intel Xeon).", "r²SCAN optical spectrum in VASP, 4 runs (98 to 102 atoms): 543 to 829 s each on 16 vCPUs (Intel Xeon)."]}